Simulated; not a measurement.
{"formula": "Ag3Sc(PO4)2", "space_group": "C2/m", "property": "phonon spectrum", "method": {"name": "harmonic phonons by finite displacements in r²SCAN", "program": "Our DFT code for the forces and phonopy 4.13 for the interpolation, with our own scripts for the force constants and sums", "known_error": "In our tests of r²SCAN, 11 of 136 crystals with a measured structure had an imaginary mode, and in 7 crystals whose lowest mode was at 20i to 73i cm⁻¹, VASP's lay within 9 cm⁻¹ of it."}, "notes": ["The force constants are from frozen waves at 6 distinct wavevectors, on a superlattice that is at least 10 Å across.", "The LO–TO splitting is from Born charges and ε∞ found by perturbation theory in our DFT code with r²SCAN.", "The optical frequencies at Γ are without the shift of the longitudinal modes.", "The zone's boundary is listed only where a wave doubles the cell.", "The dispersion's lines are in the reciprocal axes of the conventional cell, and run from Γ up to the wave that doubles the primitive cell. A point with * is interpolated, which is least sure for the lowest branches, and can make a real mode imaginary. At ζ = 0 the longitudinal modes have their shift for that direction.", "A negative frequency is an imaginary one.", "Wavevectors q are in the reciprocal axes of the conventional cell.", "The remaining notes are on the crystal's structure and ground state.", "r²SCAN puts Cu's and Ag's filled d levels too high, so such a compound's gap is typically 0.8 to 1.5 eV too narrow, and can close."], "caution": "Some of these results are doubtful; see the notes after them.", "values": {"has_imaginary_modes": true, "most_imaginary_frequency_cm-1": -82, "most_imaginary_at": "q = (1, 0, 0)", "highest_frequency_cm-1": 1161, "optical_frequencies_at_gamma_cm-1": [-63, -17, 42, 45, 47, 51, 69, 74, 95, 134, 171, 182, 183, 186, 224, 235, 250, 274, 303, 330, 344, 401, 418, 445, 465, 524, 525, 529, 541, 606, 610, 961, 964, 965, 976, 978, 1007, 1070, 1105], "highest_longitudinal_frequency_at_gamma_cm-1": 1161, "frequencies_at_zone_boundary_cm-1": {"q = (1, 0, 0)": [-82, -40, 26, 41, 43, 49, 50, 60, 73, 95, 106, 144, 171, 185, 193, 197, 206, 210, 217, 256, 272, 277, 298, 348, 390, 433, 452, 469, 512, 532, 537, 554, 612, 627, 963, 967, 968, 974, 1003, 1007, 1084, 1158], "q = (0, 0, 1/2)": [-76, 13, 18, 35, 41, 41, 52, 60, 69, 78, 103, 118, 127, 142, 151, 193, 194, 209, 233, 276, 284, 295, 336, 398, 402, 416, 448, 460, 524, 530, 530, 545, 613, 626, 961, 964, 966, 976, 999, 1019, 1108, 1118], "q = (1, 0, 1/2)": [-53, -26, 26, 30, 38, 45, 54, 60, 71, 96, 96, 138, 138, 186, 197, 203, 206, 207, 218, 259, 271, 292, 300, 333, 394, 431, 457, 460, 514, 532, 536, 554, 605, 636, 964, 966, 972, 972, 991, 1020, 1086, 1152], "q = (1/2, 1/2, 1/2)": [-24, 32, 38, 43, 46, 52, 64, 70, 94, 103, 116, 132, 150, 175, 197, 202, 210, 230, 241, 262, 263, 276, 282, 344, 418, 433, 444, 459, 523, 526, 535, 557, 610, 613, 962, 966, 970, 984, 1008, 1013, 1071, 1140], "q = (1/2, 1/2, 0)": [-16, 32, 36, 47, 51, 54, 63, 76, 89, 93, 132, 146, 160, 174, 185, 194, 201, 218, 255, 256, 268, 270, 294, 351, 409, 431, 448, 457, 525, 528, 535, 561, 601, 618, 964, 965, 975, 981, 991, 1030, 1072, 1138]}, "dispersion_cm-1": {"(ζ, 0, 0)": {"ζ = 0": [-63, -17, 0, 0, 0, 45, 47, 51, 52, 70, 74, 95, 137, 171, 183, 183, 186, 224, 235, 253, 274, 330, 333, 384, 401, 418, 445, 470, 524, 529, 541, 554, 606, 611, 961, 964, 968, 976, 1001, 1007, 1105, 1139], "ζ = 1/2*": [-78, -34, 31, 35, 42, 45, 54, 58, 68, 93, 99, 114, 143, 177, 185, 191, 192, 211, 226, 256, 276, 305, 314, 366, 394, 427, 448, 472, 514, 532, 537, 555, 605, 628, 962, 965, 965, 979, 1001, 1009, 1085, 1155], "ζ = 1": [-82, -40, 26, 41, 43, 49, 50, 60, 73, 95, 106, 144, 171, 185, 193, 197, 206, 210, 217, 256, 272, 277, 298, 348, 390, 433, 452, 469, 512, 532, 537, 554, 612, 627, 963, 967, 968, 974, 1003, 1007, 1084, 1158]}, "(0, ζ, 0)": {"ζ = 0": [-63, 0, 0, 0, 42, 44, 45, 47, 51, 69, 85, 95, 134, 171, 182, 183, 186, 224, 235, 250, 303, 330, 344, 349, 418, 424, 445, 465, 524, 525, 532, 541, 606, 610, 964, 965, 976, 978, 1007, 1058, 1070, 1105], "ζ = 1/2*": [24, 26, 33, 46, 51, 53, 55, 72, 91, 111, 137, 146, 164, 170, 181, 201, 210, 223, 231, 256, 264, 279, 314, 332, 406, 436, 448, 458, 523, 526, 533, 556, 603, 618, 960, 968, 975, 985, 989, 1038, 1077, 1126], "ζ = 1": [-82, -40, 26, 41, 43, 49, 50, 60, 73, 95, 106, 144, 171, 185, 193, 197, 206, 210, 217, 256, 272, 277, 298, 348, 390, 433, 452, 469, 512, 532, 537, 554, 612, 627, 963, 967, 968, 974, 1003, 1007, 1084, 1158]}, "(0, 0, ζ)": {"ζ = 0": [-63, -17, 0, 0, 0, 45, 47, 47, 51, 74, 82, 95, 134, 171, 183, 186, 196, 224, 235, 255, 274, 304, 330, 397, 401, 418, 445, 466, 524, 529, 533, 541, 606, 631, 961, 964, 966, 976, 1007, 1012, 1105, 1121], "ζ = 1/4*": [-72, -11, 26, 30, 34, 40, 46, 56, 58, 82, 86, 98, 132, 162, 167, 188, 197, 217, 233, 266, 279, 300, 333, 398, 402, 417, 446, 463, 524, 529, 531, 543, 609, 629, 961, 964, 966, 976, 1002, 1016, 1106, 1120], "ζ = 1/2": [-76, 13, 18, 35, 41, 41, 52, 60, 69, 78, 103, 118, 127, 142, 151, 193, 194, 209, 233, 276, 284, 295, 336, 398, 402, 416, 448, 460, 524, 530, 530, 545, 613, 626, 961, 964, 966, 976, 999, 1019, 1108, 1118]}}, "density_of_states": {"bin_width_cm-1": 100, "percent_of_modes": [22, 15, 14, 5, 9, 10, 5, 0, 0, 11, 5, 2], "percent_imaginary": 2.2}, "mean_frequency_cm-1": null, "zero_point_energy_meV_per_atom": null, "vibrational_entropy_J_per_K_mol_atoms": null, "isochoric_heat_capacity_J_per_K_mol_atoms": null}, "structure": {"cell": {"a": 8.801, "b": 5.48, "c": 7.385, "beta": 96.54}, "sites": [["Ag", "2a", 0, 0, 0], ["Ag", "4i", 0.3621, 0, 0.8425], ["Sc", "2c", 0, 0, 0.5], ["P", "4i", 0.3312, 0, 0.2879], ["O", "4i", 0.2209, 0, 0.4317], ["O", "4i", 0.2422, 0, 0.095], ["O", "8j", 0.0632, 0.2728, 0.6958]], "relaxed_in": "r²SCAN", "starting_structure": "a calculated one, made by putting other elements into a structure from the Materials Project or the Crystallography Open Database and relaxing it with the learned potential PET-OMat"}, "ground_state": {"method": "r²SCAN", "program": "our DFT code", "energy_above_hull_meV_per_atom": 17, "magnetic_order": "none"}, "notes_on_the_results": {"notes": ["There are imaginary modes at 6 of the 6 wavevectors that were calculated. The lowest calculated mode is 82i cm⁻¹ at the zone-boundary point q = (1, 0, 0). It has 96% of its kinetic energy on O. O moves furthest. So the crystal would distort at 0 K, unless zero-point motion prevents it. Heat can make such a structure stable, which harmonic phonons can't show.", "The sums over the modes don't count as values, since they need every mode to be real. With every imaginary mode, which is 2.2% of all, taken as a real one of the same size, the sums over the zone give a mean frequency of 401 cm⁻¹, a zero-point energy of 74.5 meV per atom, and at 298 K an entropy of 25.6 and a heat capacity of 18.0 J/(K·mol of atoms). The lowest gap in the spectrum runs from 437 to 444 cm⁻¹."]}, "run_times": {"this_property": ["Our DFT code, r²SCAN single point (14 atoms, 144 k-points): 24 s on 4 vCPUs (AMD EPYC).", "Our DFT code, r²SCAN single point, 117 runs: from 10 s (14 atoms, 144 k-points) to 33 s (28 atoms, 72 k-points) on 16 vCPUs (AMD EPYC), summing to 38 min.", "Our DFT code, r²SCAN DFPT permittivity and Born charges with their ground state (14 atoms, 84 k-points, further k-points of its own for the field's response): 28 s on 16 vCPUs (AMD EPYC).", "phonopy, phonon spectrum and thermal properties from given force constants (14 atoms): 5 s on 4 vCPUs (AMD EPYC).", "phonopy, phonon density of states from given force constants (14 atoms): 3 s on 4 vCPUs (AMD EPYC).", "phonopy, phonon dispersion from given force constants (14 atoms): 2 s on 4 vCPUs (AMD EPYC).", "Together these used 10 vCPU-hours."]}}